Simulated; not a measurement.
{"formula": "CaMgSn", "space_group": "Pnma", "property": "optical response and colour of a metal", "method": {"name": "r²SCAN", "program": "dft", "known_error": "In our tests on 21 metals, its reflectance near 633 nm missed the measured one by 4 percentage points in the median, but by 19 to 28 in copper, TiN and AuAl₂, and in an earlier test by 38 in VN."}, "notes": ["The spectrum is that of independent particles, without local fields or spin–orbit coupling. The free electrons' damping isn't calculated, but taken as 0.1 eV. The transitions between bands are smeared by 0.1 eV, and their lifetimes, which would smooth peaks and dips, are left out.", "A reflectance is a flat surface's at normal incidence, and the colour is that of its mirror reflection in daylight. They and ε are means over polarisations. The film is free-standing and has that mean ε, and the sunlight is AM1.5G. The sphere is far smaller than the wavelength, and a value for a range is a mean over photon energy."], "caution": "Some of these results are doubtful; see the notes after them.", "values": {"unscreened_plasma_energy_of_free_electrons_eV": null, "polarisation_of_plasmon_and_onset": "none, as they are those of the mean ε", "lowest_plasmon_eV": null, "interband_onset_eV": 0.87, "reflectance_percent": {"450 nm": 57, "550 nm": 59, "633 nm": 54, "650 nm": 54}, "permittivity_at_633_nm": {"ε1": 19, "ε2": 27}, "interband_ε2": {"0.5 eV": 0.75, "0.75 eV": 0.82, "1 eV": 1.3, "1.25 eV": 3.8, "1.5 eV": 11, "2 eV": 26, "3 eV": 19, "5 eV": 5.7}, "colour_CIELAB": {"L*": 81, "a*": -5, "b*": 0, "C*": 5}, "sunlight_absorbed_by_an_opaque_piece_percent": 48, "daylight_through_a_10_nm_film_percent": 12, "width_of_hyperbolic_range_eV": 0.0, "absorption_of_a_small_sphere_in_water_um2_per_um3": {"400 to 700 nm": 9.4, "700 to 1350 nm": 1.0}, "mean_interband_ε2_from_800_to_2500_nm": 3.3}, "structure": {"cell": {"a": 7.871, "b": 4.695, "c": 8.745}, "sites": [["Ca", "4c", 0.0188, 0.25, 0.1837], ["Mg", "4c", 0.1432, 0.25, 0.5635], ["Sn", "4c", 0.2664, 0.25, 0.8849]], "relaxed_in": "r²SCAN", "starting_structure": "a measured one from the Crystallography Open Database"}, "ground_state": {"method": "r²SCAN", "program": "dft", "energy_above_hull_meV_per_atom": 0, "magnetic_order": "none"}, "notes_on_the_results": {"notes": ["In this method it is a semimetal, whose few free carriers depend on how the Fermi level is smeared. Their plasma energy comes out about 0.5 eV (0.6 along a, 0.4 along b and 0.5 along c), which is too rough to count as a value, and the plasmon gets none either.", "Up to 8 eV, the mean ε₂ of the transitions between bands has a local peak of 37 at 2.3 eV. It first reaches 1 at 0.87 eV.", "At 633 nm, depending on the polarisation, it reflects 53% along a, 52% along b and 56% along c, a contrast of 5 points by the unrounded values.", "The absorption of a small sphere of it in water has no strong, clear peak between 0.5 and 5 eV, but rises to 93 μm² per μm³ by 5 eV. The sphere's plasmon needs ε₁ near −3.5 and a small ε₂.", "From 2.29 eV to 2.76 eV, ε₁ is negative for one polarisation and positive for another, and that is the widest of several such stretches. But to count as hyperbolic it has to be larger in size than ε₂ in both, and no such range is 0.05 eV wide. Within that stretch it comes nearest at 2.37 eV, where ε is 4.2 + 36i along a, 7.1 + 28i along b and −9.4 + 39i along c.", "The remaining notes are on the crystal's structure and ground state.", "Learned potentials relaxed some other structures of this formula and put them higher, and DFT didn't calculate them, so one may still be lower.", "The ground state's bands, in r²SCAN, touch or overlap only slightly, and that functional can close a real gap."]}, "run_times": {"this_property": ["r²SCAN single point with independent-particle optics (12 atoms, 200 k-points, 109 empty bands): 77 min on 4 vCPUs (Intel Xeon Platinum 8259CL)."]}}